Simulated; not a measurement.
{"formula": "ZrFeAl2", "space_group": "P2_1/m", "property": "orbital make-up of the electronic states", "method": {"name": "r²SCAN, with Löwdin's projections of the states", "program": "our DFT code", "known_error": "In our tests on 61 crystals, our DFT code and VASP agreed within 0.05 eV on a centre and 1 point on a share nine times in ten, but another choice of orbitals often changes a share by 10 to 60% of itself, and typically moves a centre by 0.1 eV, or by 0.3 for an early metal's d and 0.7 for a metal's p."}, "notes": ["Our DFT code projects the states on free atoms' orbitals, made orthogonal by Löwdin's method, and our own script averages over energy, so counts and shares are approximate.", "A shell's centre is the mean energy of the middle 80% of its filled states, over all its element's atoms, and its marks are the means around their 10% and 90% points. Its count includes its share of the bonds, so a formally empty shell has one too.", "Energies are from the Fermi level, and states are counted down to −12 eV, or −17 for Zr 4d and Al 3p. A shell may have gaps between its marks, so its centre is a mean and needn't be a level. Weight in a distant band can pull a mark far out, and the centre too.", "Densities of states are of both spins, and are converged to about 5%, except beside narrow peaks and in dips. Those at the Fermi level are averaged over about 0.1 eV, so beside a steep edge they take in its tail.", "The rest of the states lies in shells that aren't named, such as most elements' outer s, or in no orbital, as between the atoms. Most metals' empty p shells aren't projected on, so their neighbours' counts and shares take in part of that weight.", "The remaining notes are on the crystal's structure and ground state.", "r²SCAN puts the magnetic metals Cr, Fe and Co too low in energy beside many of their compounds, so one that has been made can seem unstable, most of all where that element is among its competing phases.", "r²SCAN can give a metal moments that are too large, or that the real one lacks, and can choose the wrong order."], "structure": {"cell": {"a": 4.155, "b": 6.445, "c": 5.201, "beta": 111.16}, "sites": [["Zr", "2e", 0.0623, 0.25, 0.1476], ["Fe", "2e", 0.8323, 0.25, 0.5884], ["Al", "4f", 0.3862, 0.051, 0.7247]], "relaxed_in": "r²SCAN", "starting_structure": "a calculated one from the Alexandria database"}, "values": {"filled_shells": {"Zr 4d": {"electrons_per_atom": 3.1, "centre_eV": -2.04, "lower_mark_eV": -5.2, "upper_mark_eV": -0.5}, "Fe 3d": {"electrons_per_atom": 6.8, "centre_eV": -2.33, "lower_mark_eV": -3.8, "upper_mark_eV": -0.6}, "Al 3p": {"electrons_per_atom": 2.4, "centre_eV": -3.04, "lower_mark_eV": -6.6, "upper_mark_eV": -0.8}}, "states_at_the_fermi_level_per_eV_per_atom": 0.33, "mean_states_per_eV_per_atom_in_ranges_from_the_fermi_level": {"−1.5 to 0 eV": 0.82, "−0.3 to 0 eV": 0.37, "0 to 0.3 eV": 0.36, "0 to 1.5 eV": 0.63}, "shares_at_the_fermi_level_percent": {"Fe 3d": 45, "Zr 4d": 31, "Al 3p": 15, "the rest": 8}, "states_at_the_fermi_level_per_eV_per_atom_of_its_element": {"Zr 4d": 0.42, "Fe 3d": 0.61, "Al 3p": 0.1}}, "ground_state": {"method": "r²SCAN", "program": "our DFT code", "energy_above_hull_meV_per_atom": 86, "magnetic_order": "antiferromagnetic"}, "notes_on_the_results": {"notes": ["Within 1.5 eV of the Fermi level the density of states, per eV and atom and averaged over about 0.1 eV, is highest (1.04) at −1.40 eV. Within 1.5 eV of the Fermi level it is lowest (0.33) at the Fermi level."]}, "run_times": {"this_property": ["Our DFT code, r²SCAN single point with density of states (16 atoms, 210 k-points, 1,170-point k-mesh for the density of states, spin-polarised): 68 s on 16 vCPUs (AMD EPYC)."]}}